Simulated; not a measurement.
{"formula": "NiInIO6", "space_group": "P4_2nm", "property": "refractive index and optical absorption", "method": {"name": "r²SCAN by independent particles, moved to HSE06's gap, without excitons, local fields, phonons or spin–orbit coupling", "program": "dft", "known_error": "We have no test on magnets, and in our tests on 54 other crystals with direct gaps over 1.2 eV, it missed the refractive index measured below the gap by 3% on average."}, "notes": ["The onsets share the error of HSE06's gap. In our tests on 44 magnetic insulators of 3d metals, HSE06 missed the measured gap, mostly an edge of absorption, by 0.7 eV on average, and was usually too wide.", "The remaining notes are on the crystal's structure and ground state.", "r²SCAN can choose the wrong magnetic order, or give one to a crystal that really has none."], "caution": "Some of these results are doubtful; see the notes after them.", "values": {"refractive_index_at_long_wavelengths": 2.03, "electronic_permittivity": 4.11, "refractive_index_at_589_nm": 2.09, "refractive_index_at_589_nm_by_polarisation": {"across c": 2.06, "along c": 2.13}, "birefringence_at_long_wavelengths": 0.072, "birefringence_at_589_nm": 0.066, "abbe_number": null, "onset_of_direct_absorption_at_1_per_μm_eV": 3.38, "onset_above_band_gap_eV": 0.85, "onset_of_direct_absorption_at_10_per_μm_eV": 4.14, "direct_absorption_at_589_nm_per_μm": 0, "efficiency_of_an_ideal_solar_cell_0.5_μm_thick_by_direct_absorption_percent": 2.4}, "structure": {"cell": {"a": 4.716, "c": 9.305}, "sites": [["Ni", "2a", 0, 0, 0], ["In", "2a", 0, 0, 0.3293], ["I", "2a", 0, 0, 0.6655], ["O", "4c", 0.1821, 0.1821, 0.8217], ["O", "4c", 0.1924, 0.1924, 0.5162], ["O", "4c", 0.2162, 0.2162, 0.161]], "relaxed_in": "r²SCAN", "starting_structure": "a calculated one from the Alexandria database"}, "ground_state": {"method": "r²SCAN", "program": "dft", "energy_above_hull_meV_per_atom": 2, "magnetic_order": "antiferromagnetic"}, "notes_on_the_results": {"notes": ["Every transition is moved up by 1.50 eV, which makes the least direct gap 2.57 eV, as in HSE06. The band gap in HSE06 is 2.54 eV, and without phonons nothing is absorbed between the two.", "The transition across r²SCAN's least direct gap is forbidden or nearly so: its Kane energy 2|p|²/m is under 0.01 eV. The first transition at that point whose mean Kane energy is 1 eV or more lies 1.47 eV higher.", "Direct absorption that is under 1 per μm, but can still matter in a thick piece, begins at the least direct gap of 2.57 eV.", "Some polarisation reaches 1 per μm at 3.31 eV, and at 3.57 eV all of them do, a spread of 0.27 eV. By axis, it is first reached at 3.32 eV across c and 3.57 eV along c.", "Up to 10 eV, the mean ε₂, smoothed by 0.1 eV, has peaks of 2.6 at 5.4 eV and 3.0 at 8.5 eV.", "The mean index rises by 0.0501 from 656 to 486 nm, for an Abbe number of 21.7, which doesn't count, since the crystal absorbs at or near those wavelengths.", "Sunlight (AM1.5G) offers 5.8 mA/cm² above the band gap of 2.54 eV, of which a film 500 nm thick on a mirror, with no reflection at its front, absorbs 1.2. With only the radiative loss of a perfect absorber with that gap, a film's efficiency would be 2.4%. That is as uncertain as the absorption near the edge.", "The shift exceeds the gap that it corrects, so the strength of the absorption near the edge is uncertain. Where that absorption is strong, the index is uncertain too, even at long wavelengths. In a magnet one shift for all transitions is crude, and those within an ion's own shell, which colour many such crystals, are missing. If p, d or f levels of I form a band edge, spin–orbit coupling mixes them, which can brighten a weak or forbidden transition, though not one that parity forbids, and can shrink the spread between polarisations.", "The order of its spins splits polarisations that the given structure makes alike, so the spread of the onsets is unsure, and the birefringence may owe something to that order.", "The remaining notes are on the crystal's structure and ground state.", "Without a U, the gap in r²SCAN of a compound with moments on an open d shell can be several times too narrow."]}, "run_times": {"this_property": ["HSE06 single point with band energies (36 atoms, 45 k-points, bands at 7 k-points, spin-polarised): 2.7 min on 32 vCPUs (Intel Xeon).", "r²SCAN single point with independent-particle optics (36 atoms, 96 k-points, 283 bands, k·p interpolation between the k-points, spin-polarised): 3.9 min on 16 vCPUs (Intel Xeon).", "r²SCAN single point with independent-particle optics (36 atoms, 96 k-points, 1 k-point for the optics, 65 empty bands, spin-polarised): 2.1 min on 16 vCPUs (AMD EPYC).", "Together these used 3.0 vCPU-hours."]}}